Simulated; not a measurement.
{"formula": "YNiGa4", "space_group": "Cmcm", "property": "optical response and colour of a metal", "method": {"name": "r²SCAN", "program": "dft", "known_error": "In our tests on 21 metals, its reflectance near 633 nm missed the measured one by 4 percentage points in the median, but by 19 to 28 in copper, TiN and AuAl₂, and in an earlier test by 38 in VN."}, "notes": ["The spectrum is that of independent particles, without local fields or spin–orbit coupling. The free electrons' damping isn't calculated, but taken as 0.1 eV. The transitions between bands are smeared by 0.1 eV, and their lifetimes, which would smooth peaks and dips, are left out.", "A reflectance is a flat surface's at normal incidence, and the colour is that of its mirror reflection in daylight. They and ε are means over polarisations. The film is free-standing and has that mean ε, and the sunlight is AM1.5G. The sphere is far smaller than the wavelength, and a value for a range is a mean over photon energy.", "The lowest plasmon is taken as the first energy at which ε₁ rises through zero with an ε₂ under 2, or under 5 if that zero is sharp. The strongest peak of energy loss can lie far higher. Over 8 eV ε₁ often grazes zero, so the plasmon can be many eV wide, and another zero could have counted. Its energy hasn't been tested against measurement."], "structure": {"cell": {"a": 4.06, "b": 15.186, "c": 6.542}, "sites": [["Y", "4c", 0, 0.3816, 0.25], ["Ni", "4c", 0, 0.7243, 0.25], ["Ga", "4a", 0, 0, 0], ["Ga", "4c", 0, 0.5718, 0.25], ["Ga", "8f", 0, 0.1865, 0.0523]], "relaxed_in": "r²SCAN", "starting_structure": "a calculated one from the Materials Project"}, "values": {"unscreened_plasma_energy_of_free_electrons_eV": 4.79, "least_unscreened_plasma_energy_over_polarisations_eV": 3.64, "polarisation_of_plasmon_and_onset": "along a", "lowest_plasmon_eV": 14.58, "interband_onset_eV": null, "reflectance_percent": {"450 nm": 60, "550 nm": 59, "633 nm": 61, "650 nm": 62}, "permittivity_at_633_nm": {"ε1": -3.6, "ε2": 27}, "interband_ε2": {"0.5 eV": 76, "0.75 eV": 56, "1 eV": 37, "1.25 eV": 34, "1.5 eV": 32, "2 eV": 27, "3 eV": 18, "5 eV": 7.9}, "plasmonic_quality_−ε1/ε2_at_633_nm": 0.13, "colour_CIELAB": {"L*": 82, "a*": 1, "b*": 0, "C*": 1}, "sunlight_absorbed_by_an_opaque_piece_percent": 35, "daylight_through_a_10_nm_film_percent": 17, "width_of_hyperbolic_range_eV": 0.0, "absorption_of_a_small_sphere_in_water_um2_per_um3": {"400 to 700 nm": 12, "700 to 1350 nm": 4.1}, "mean_interband_ε2_from_800_to_2500_nm": 44}, "ground_state": {"method": "r²SCAN", "program": "dft", "energy_above_hull_meV_per_atom": 8, "magnetic_order": "none"}, "notes_on_the_results": {"notes": ["The free electrons' plasma energy is 4.79 eV (5.5 along a, 3.6 along b and 5.0 along c). The plasmon is given for light polarised along a, where the crystal conducts best. With the transitions between bands, the lowest plasmon lies at 14.58 eV, where that polarisation's ε₁ rises through zero and ε₂, with the free electrons' part, is 0.33.", "For light polarised along a, the ε₂ of the transitions between bands is already over 1 at 0.3 eV, the lowest energy that is looked at, so no onset is given. A clear window, in which it stays under 1 just above the plasmon, is looked for only where the plasmon lies under 5 eV.", "At 633 nm, depending on the polarisation, it reflects 58% along a, 63% along b and 62% along c, a contrast of 4 points by the unrounded values.", "The absorption of a small sphere of it in water has no strong, clear peak between 0.5 and 5 eV, but rises to 66 μm² per μm³ by 5 eV. The sphere's plasmon needs ε₁ near −3.5 and a small ε₂.", "From 0.52 eV to 1.81 eV, ε₁ is negative for one polarisation and positive for another. But to count as hyperbolic it has to be larger in size than ε₂ in both, and no such range is 0.05 eV wide. Within that stretch it comes nearest at 1.18 eV, where ε is −17 + 31i along a, 8.3 + 43i along b and −8.4 + 35i along c."]}, "run_times": {"this_property": ["r²SCAN single point with independent-particle optics (12 atoms, 360 k-points, 81 empty bands): 36 min on 4 vCPUs (AMD EPYC)."]}}